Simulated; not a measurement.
{"formula": "Tl2UZr2Se6", "space_group": "C2/m", "property": "orbital make-up of the electronic states", "method": {"name": "r²SCAN+rVV10, with Löwdin's projections of the states", "program": "our DFT code", "known_error": "In our tests on 61 crystals, our DFT code and VASP agreed within 0.05 eV on a centre and 1 point on a share nine times in ten, but another choice of orbitals often changes a share by 10 to 60% of itself, and typically moves a centre by 0.1 eV, or by 0.3 for an early metal's d and 0.7 for a metal's p."}, "notes": ["Our DFT code projects the states on free atoms' orbitals, made orthogonal by Löwdin's method, and our own script averages over energy, so counts and shares are approximate.", "A shell's centre is the mean energy of the middle 80% of its filled states, over all its element's atoms, and its marks are the means around their 10% and 90% points. Its count includes its share of the bonds, so a formally empty shell has one too.", "In reality the 5f states of U are much changed by spin–orbit coupling and by correlation, which are left out, so their figures are only a rough guide.", "Densities of states are of both spins, and are converged to about 5%, except beside narrow peaks and in dips. Those at the Fermi level are averaged over about 0.1 eV, so beside a steep edge they take in its tail.", "The rest of the states lies in shells that aren't named, such as most elements' outer s, or in no orbital, as between the atoms. Most metals' empty p shells aren't projected on, so their neighbours' counts and shares take in part of that weight.", "The d shell of U is wide enough to take in part of the neighbours' states, so its weight in the filled states and at the Fermi level can be too high.", "These states are calculated without spin–orbit coupling, which would split Se 4p and Tl 6p.", "The remaining notes are on the crystal's structure and ground state.", "A partly filled 5f shell has several states in r²SCAN, and a calculation can end in one that is up to 0.1 eV per atom above the lowest, with another gap and another ranking of the magnetic orders. In our tests, r²SCAN's volumes for metals with moments on uranium ran from 4% too small to 7% too large.", "DFT can miss strong correlation in the 5f bands of uranium, so the real states at the Fermi level may be quite different.", "r²SCAN+rVV10 can give a metal moments that are too large, or that the real one lacks, and can choose the wrong order."], "caution": "The crystal's structure or ground state is in some doubt; see the notes after the results.", "structure": {"cell": {"a": 6.774, "b": 11.781, "c": 8.149, "beta": 105.41}, "sites": [["Tl", "4g", 0, 0.1597, 0], ["U", "2c", 0, 0, 0.5], ["Zr", "4h", 0, 0.3329, 0.5], ["Se", "4i", 0.2884, 0, 0.2943], ["Se", "8j", 0.241, 0.1754, 0.7055]], "relaxed_in": "r²SCAN+rVV10", "starting_structure": "a calculated one from the Alexandria database"}, "values": {"filled_shells": {"Tl 6s": {"electrons_per_atom": 1.9, "centre_eV": -5.96, "lower_mark_eV": -7.5, "upper_mark_eV": -2.7}, "Tl 6p": {"electrons_per_atom": 0.9, "centre_eV": null, "lower_mark_eV": null, "upper_mark_eV": -2.8}, "U 6d": {"electrons_per_atom": 2.3, "centre_eV": null, "lower_mark_eV": null, "upper_mark_eV": -1.8}, "U 5f": {"electrons_per_atom": 3.0, "centre_eV": -1.02, "lower_mark_eV": -3.0, "upper_mark_eV": -0.6}, "Zr 4d": {"electrons_per_atom": 2.8, "centre_eV": null, "lower_mark_eV": null, "upper_mark_eV": -0.5}, "Se 4p": {"electrons_per_atom": 4.5, "centre_eV": -3.81, "lower_mark_eV": -5.5, "upper_mark_eV": -2.5}}, "states_at_the_fermi_level_per_eV_per_atom": 0.37, "mean_states_per_eV_per_atom_in_ranges_from_the_fermi_level": {"−1.5 to 0 eV": 0.24, "−0.3 to 0 eV": 0.22, "0 to 0.3 eV": 0.54, "0 to 1.5 eV": 0.99}, "shares_at_the_fermi_level_percent": {"Zr 4d": 56, "U 6d": 13, "Se 4p": 13, "U 5f": 9, "Tl 6p": 4, "the rest": 5}, "states_at_the_fermi_level_per_eV_per_atom_of_its_element": {"Tl 6s": 0.009, "Tl 6p": 0.075, "U 6d": 0.55, "U 5f": 0.38, "Zr 4d": 1.15, "Se 4p": 0.087}}, "ground_state": {"method": "r²SCAN+rVV10", "program": "our DFT code", "energy_above_hull_meV_per_atom": 39, "magnetic_order": "ferromagnetic", "kind_of_order_is_decided_in_this_method": false}, "notes_on_the_results": {"notes": ["Part of Tl 6p lies far down, among the s bands, which pull its lower mark down to −14.0 eV, and can pull its centre too, which comes out at −6.15 eV, so neither is given as a value.", "Part of U 6d lies far down, among the s bands, which pull its lower mark down to −14.0 eV, and can pull its centre too, which comes out at −5.12 eV, so neither is given as a value.", "Part of Zr 4d lies far down, among the s bands, which pull its lower mark down to −9.1 eV, and can pull its centre too, which comes out at −3.70 eV, so neither is given as a value.", "Energies are from the Fermi level, and states are counted down to −12 eV, or −17 for Tl 6s, Tl 6p, U 6d, Zr 4d and Se 4p. A shell may have gaps between its marks, so its centre is a mean and needn't be a level. Weight in a distant band can pull a mark far out, and the centre too.", "Within 1.5 eV of the Fermi level the density of states, per eV and atom and averaged over about 0.1 eV, is highest (1.57) at the upper end of that range. Unaveraged, it is under 0.002, as in a gap or a very light band, from about −1.53 to −0.98 eV.", "The remaining notes are on the crystal's structure and ground state.", "The ground state's moments on uranium are the spins alone, without the orbital moments that spin–orbit coupling brings. The real moments on uranium, and their order, may be quite different, and in many such metals they vanish.", "The magnetic order is undecided, since the lowest states are too close to rank with confidence."]}, "run_times": {"this_property": ["Our DFT code, r²SCAN+rVV10 single point with density of states (11 atoms, 180 k-points, 1,296-point k-mesh for the density of states, spin-polarised): 91 s on 16 vCPUs (AMD EPYC)."]}}